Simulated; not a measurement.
{"formula": "KTmMnTe3", "space_group": "Cmcm", "property": "relaxed structure and formation energy", "method": {"name": "r²SCAN+rVV10", "program": "our DFT code"}, "notes": ["A learned potential took the relaxation's first steps, and DFT finished it. No distortion of lower symmetry was looked for, except any that an order of spins or orbitals brings, so the crystal may be unstable against one.", "The values with spin–orbit coupling rest on a further run, with no atom moved and the spins started along c. All the others leave it out. In our tests on six compounds, our DFT code and VASP differed by 0.01 eV per atom on average in the coupling's effect on the formation energy.", "The hull is built from a list of measured and predicted phases of these elements, in the same method. Most of those were relaxed by a learned potential and then loosely by DFT, which in a few left the potential's cell as it was.", "A label such as Te1 counts that element's sites, in the structure's order.", "Our list of phases has no other structure of this formula, so none was compared.", "Tm is calculated as trivalent, with its 4f electrons held in the core, so their moment and levels are left out. Its PAW file is pslibrary's, regenerated with an added f projector that was set by agreement with VASP.", "Holding 4f in the core leaves false steps in formation energy from one lanthanide to the next. The energy above the hull mostly cancels these steps. A frozen 4f shell overstates the lanthanides' contraction. In our r²SCAN tests against measured cells, insulators' volumes were typically 2% too large with Pr or Nd and 1 to 2% too small with Dy to Tm, against 0.5% too large with Y, La or Lu. Tm's empty 4f level may really lie below the conduction band, and narrow the gap.", "Its gap is called direct or indirect in the zone of the magnetic cell, which is twice as large as the crystal's primitive cell and folds its bands.", "Without a U, the gap in r²SCAN+rVV10 of a compound with moments on an open d shell can be several times too narrow.", "With spin–orbit coupling a gap in r²SCAN+rVV10 is usually too narrow, so it needn't be nearer the real one than the gap without.", "Its values with spin–orbit coupling are our DFT code's without it, plus the changes that VASP finds in r²SCAN, since our DFT code can't add it with our PAW files that hold 4f electrons in the core.", "r²SCAN+rVV10 can choose the wrong magnetic order, or give one to a crystal that really has none."], "structure": {"cell": {"a": 4.352, "b": 15.429, "c": 11.503}, "sites": [["K", "4c", 0, 0.2497, 0.25], ["Tm", "4a", 0, 0, 0], ["Mn", "4c", 0, 0.5365, 0.25], ["Te", "4c", 0, 0.9295, 0.25], ["Te", "8f", 0, 0.368, 0.5556]], "relaxed_in": "r²SCAN+rVV10", "before_relaxation": {"source": "a calculated one from the Open Quantum Materials Database", "space_group": "Cmcm", "cell": {"a": 4.394, "b": 15.817, "c": 11.574}, "sites": [["K", "4c", 0, 0.2472, 0.25], ["Tm", "4a", 0, 0, 0], ["Mn", "4c", 0, 0.5348, 0.25], ["Te", "4c", 0, 0.9298, 0.25], ["Te", "8f", 0, 0.3714, 0.5571]]}}, "values": {"formation_energy_eV_per_atom": -1.274, "energy_above_hull_meV_per_atom": 1, "band_gap_eV": 1.7, "gap_is_direct": false, "least_direct_gap_eV": 1.78, "density_g_per_cm3": 5.55, "volume_Å3_per_atom": 32.18, "magnetic_order_without_4f_moments": "antiferromagnetic", "kind_of_order_is_decided_in_this_method": true, "net_moment_without_4f_moments_μB_per_formula_unit": 0.0, "formation_energy_with_spin_orbit_eV_per_atom": -1.261, "band_gap_with_spin_orbit_eV": 1.51, "dimensions_of_bonding": 3, "is_polar": false, "nearest_neighbours_Å": {"Mn–Te": 2.68, "Tm–Te": 3.05, "K–Te": 3.53}, "neighbours": {"K": "8 Te (2 at 3.53, 4 at 3.61 and 2 at 3.96 Å) and 2 Mn at 3.94 Å", "Tm": "6 Te (4 at 3.05 and 2 at 3.07 Å) [TmTe₆ octahedron]", "Mn": "4 Te (2 at 2.68 and 2 at 2.73 Å) [MnTe₄ tetrahedron, angles 106 to 113°]", "Te1": "2 Mn at 2.73 Å (106° apart), 2 Tm at 3.07 Å and 2 K at 3.53 Å", "Te2": "1 Mn at 2.68 Å, 2 Tm at 3.05 Å and 3 K (2 at 3.61 and 1 at 3.96 Å)"}, "shortest_distances_of_other_pairs_Å": {"Tm–Mn": 3.65}, "lowest_mixture_of_other_formulas": [{"formula": "KTmTe2", "space_group": "R-3m", "share_of_atoms": 0.667, "formation_energy_eV_per_atom": -1.629, "structure_is_by_analogy": true}, {"formula": "MnTe", "space_group": "P4/nmm", "share_of_atoms": 0.333, "formation_energy_eV_per_atom": -0.568, "structure_is_from": "our own calculations"}], "energy_above_that_mixture_meV_per_atom": 1}, "notes_on_the_results": {"notes": ["Through its 6 Te, Tm shares edges with 2 Tm and 4 Mn, and corners with 2 Tm (Tm–Te–Tm 139°). Through its 4 Te, Mn shares edges with 4 Tm, and corners with 2 Mn (Mn–Te–Mn 106°). That count leaves out K.", "The formation energy is relative to bcc K, hcp Tm (taken without spin, though weak 5d moments would lower that metal by about 25 meV per atom in r²SCAN with 4f frozen), antiferromagnetic δ-Mn (lower in r²SCAN+rVV10 than its usual form) and trigonal Te.", "The MnTe in the mixture lies 12 meV per atom below its usual form, which is in space group P6_3/mmc (COD 1537607).", "In VASP's r²SCAN, the gap with spin–orbit coupling is 1.53 eV, against 1.73 eV without it. Its band edges weren't searched for again with spin–orbit coupling, so its gap with that may be too wide."], "on_the_method": {"known_error": "On compounds with a large volume per atom in our tests, it missed measured formation enthalpies by 0.06 eV per atom and volumes by 1.7% on average. Its competing phases and elements may have used any of our builds. Put on one zero, their energies agreed within 0.13 meV per atom in nine of ten, but about one magnetic run in fifty ended in another state."}}, "run_times": {"relaxation_and_ground_state": ["The learned potential PET-OMat, first guess at the structure, which DFT may not use (12 atoms): 9 s on 4 vCPUs (AMD EPYC).", "Our DFT code, r²SCAN+rVV10 single point, 4 runs (12 atoms, spin-polarised): from 12 s (24 k-points) to 14 s (48 k-points, light settings) on 4 vCPUs (AMD EPYC), summing to 52 s.", "Our DFT code, r²SCAN+rVV10 single point, 10 runs (spin-polarised): from 9 s (24 atoms, 24 k-points, light settings) to 26 s (24 atoms, 60 k-points) on 16 vCPUs (AMD EPYC), summing to 1.9 min.", "Our DFT code, r²SCAN+rVV10 relaxation, 2 runs (spin-polarised): 14 s (12 atoms, 81 k-points, 6 steps) and 18 s (24 atoms, 12 k-points, 5 steps) on 16 vCPUs (AMD EPYC).", "Our DFT code, r²SCAN+rVV10 single point with band energies, 2 runs (24 atoms, 60 k-points, spin-polarised): 37 s (bands at 29 k-points) and 53 s (bands at 63 k-points) on 16 vCPUs (AMD EPYC)."]}}